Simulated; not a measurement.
{"formula": "Tl2MgTe2", "space_group": "Ibam", "property": "orbital make-up of the electronic states", "method": {"name": "r²SCAN+rVV10, with Löwdin's projections of the states", "program": "our DFT code", "known_error": "In our tests on 61 crystals, our DFT code and VASP agreed within 0.05 eV on a centre and 1 point on a share nine times in ten, but another choice of orbitals often changes a share by 10 to 60% of itself, and typically moves a centre by 0.1 eV, or by 0.3 for an early metal's d and 0.7 for a metal's p."}, "notes": ["Our DFT code projects the states on free atoms' orbitals, made orthogonal by Löwdin's method, and our own script averages over energy, so counts and shares are approximate.", "A shell's centre is the mean energy of the middle 80% of its filled states, over all its element's atoms, and its marks are the means around their 10% and 90% points. Its count includes its share of the bonds, so a formally empty shell has one too.", "Energies are from the valence-band top, and states are counted down to −17 eV. A shell may have gaps between its marks, so its centre is a mean and needn't be a level. Weight in a distant band can pull a mark far out, and the centre too.", "The shares of the highest filled and the lowest empty state are means over any states that are degenerate with them. Those within 0.3 eV can differ, since a flatter band nearby can outweigh that state.", "The rest of the states lies in shells that aren't named, such as most elements' outer s, or in no orbital, as between the atoms. Most metals' empty p shells aren't projected on, so their neighbours' counts and shares take in part of that weight.", "These states are calculated without spin–orbit coupling, which would split Te 5p and Tl 6p.", "The remaining notes are on the crystal's structure and ground state.", "The gap in r²SCAN+rVV10 is typically 20 to 30% too narrow, by our tests.", "With spin–orbit coupling a gap in r²SCAN+rVV10 is usually too narrow, so it needn't be nearer the real one than the gap without."], "values": {"filled_shells": {"Tl 6s": {"electrons_per_atom": 1.9, "centre_eV": -4.81, "lower_mark_eV": -5.9, "upper_mark_eV": -0.9}, "Tl 6p": {"electrons_per_atom": 1.1, "centre_eV": null, "lower_mark_eV": null, "upper_mark_eV": -0.9}, "Te 5s": {"electrons_per_atom": 1.8, "centre_eV": -10.41, "lower_mark_eV": -11.3, "upper_mark_eV": -8.4}, "Te 5p": {"electrons_per_atom": 4.7, "centre_eV": -1.75, "lower_mark_eV": -4.3, "upper_mark_eV": -0.5}}, "shares_within_0.3_eV_of_the_valence_band_top_percent": {"Te 5p": 70, "Tl 6s": 20, "Tl 6p": 7, "Te 5s": 1, "the rest": 3}, "shares_within_0.3_eV_of_the_conduction_band_bottom_percent": {"Tl 6p": 70, "Te 5s": 13, "Te 5p": 6, "Tl 6s": 1, "the rest": 10}, "shares_of_the_highest_filled_state_percent": {"Te 5p": 70, "Tl 6s": 19, "Tl 6p": 8, "Te 5s": 1, "the rest": 2}, "shares_of_the_lowest_empty_state_percent": {"Tl 6p": 68, "Te 5s": 18, "Te 5p": 4, "the rest": 10}}, "structure": {"cell": {"a": 7.181, "b": 13.88, "c": 6.901}, "sites": [["Tl", "8j", 0.1719, 0.3565, 0], ["Mg", "4a", 0, 0, 0.25], ["Te", "8j", 0.2117, 0.1156, 0]], "relaxed_in": "r²SCAN+rVV10", "starting_structure": "a calculated one from the Alexandria database"}, "ground_state": {"method": "r²SCAN+rVV10", "program": "our DFT code", "energy_above_hull_meV_per_atom": 49, "magnetic_order": "none"}, "notes_on_the_results": {"notes": ["Part of Tl 6p lies far down, among the s bands, which pull its lower mark down to −10.4 eV, and can pull its centre too, which comes out at −3.24 eV, so neither is given as a value."]}, "run_times": {"this_property": ["Our DFT code, r²SCAN+rVV10 single point with density of states (10 atoms, 4×4×4 k-mesh, 9×9×9 k-mesh for the density of states): 33 s on 16 vCPUs (Intel Xeon)."]}}